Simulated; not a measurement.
{"formula": "Mg2Ga3CrS8", "space_group": "R-3m", "property": "magnetic ordering temperature, exchange couplings and magnons", "method": {"name": "r²SCAN fit to collinear orders' energies, with a classical Monte Carlo", "program": "The DFT code and UppASD 6.0.2", "known_error": "On insulators in our tests, it came within a quarter of the measured ordering temperature for 8 of 17, and was mostly too high."}, "notes": ["The couplings are from the energies of collinear orders, with the relaxed crystal held. 6 runs were made, in cells of up to 28 atoms. The k-meshes have 24 to 25 points.", "The magnons are from linear spin-wave theory without anisotropy.", "The Curie–Weiss temperature is much rougher than an ordering temperature, and can have the wrong sign where couplings compete.", "A coupling's neighbours are the number of such pairs that an atom of its first site has, on average.", "With the same couplings, quantum spins S would have mean-field and Curie–Weiss temperatures (S + 1)/S times as large as these classical ones.", "For Cr, Mn, Fe and Ni, r²SCAN's couplings are about 1.2 to 2.2 times too strong (judging by Alaei et al., arXiv:2504.15764). Classical spins order too low, which partly hides that in the temperature.", "The remaining notes are on the crystal's structure and ground state.", "r²SCAN can choose the wrong magnetic order, or give one to a crystal that really has none."], "caution": "The crystal's structure or ground state is in some doubt; see the notes after the results.", "values": {"neel_temperature_K": 9.0, "mean_field_temperature_K": 15, "curie_weiss_temperature_K": -25, "model_keeps_the_order": true, "magnon_bandwidth_meV": 3.4, "fastest_magnon_speed_km_per_s": 3.1, "slowest_magnon_speed_km_per_s": 0.81, "mean_spins_with_what_they_induce_μB": {"Cr": 3.0}, "chief_couplings": [{"pair": "Cr–Cr", "distance_Å": 7.26, "neighbours": 6, "spins": "opposed", "J_meV": -0.86}, {"pair": "Cr–Cr", "distance_Å": 7.26, "neighbours": 6, "spins": "parallel", "J_meV": -0.21}]}, "structure": {"cell": {"a": 7.255, "c": 17.819}, "sites": [["Mg", "6c", 0, 0, 0.3744], ["Ga", "9d", 0.5, 0, 0.5], ["Cr", "3a", 0, 0, 0], ["S", "6c", 0, 0, 0.2387], ["S", "18h", 0.1506, 0.8494, 0.0856]], "relaxed_in": "r²SCAN", "starting_structure": "a calculated one from the Alexandria database"}, "ground_state": {"method": "r²SCAN", "program": "dft", "energy_above_hull_meV_per_atom": 93, "magnetic_order": "antiferromagnetic"}, "notes_on_the_results": {"notes": ["They are fitted to E = −Σ J e·e over pairs of unit vectors, so a positive J favours parallel spins. There are 2 couplings, out to 7.3 Å, which take in those of longer bonds. The fit misses the energies by 0.02 meV per spin, where those energies span 5.2 meV per spin.", "All of one atom's couplings add up to: Cr +3.91 meV. In such a sum each counts as positive where it favours this order. In the model, parallel spins lie 5.2 meV per spin above this order, with the structure held.", "In the model this order is stable against every small turn, so no spiral, canting or other order lies lower.", "The remaining notes are on the crystal's structure and ground state.", "Without a U, the gap in r²SCAN of a compound with moments on an open d shell can be several times too narrow."]}, "run_times": {"this_property": ["r²SCAN single point, 2 runs (28 atoms, 25 k-points, spin-polarised): 19 to 20 s each on 4 vCPUs (AMD EPYC).", "r²SCAN single point, 4 runs (28 atoms, 24 k-points, spin-polarised): 7 to 12 s each on 16 vCPUs (AMD EPYC), summing to 40 s.", "UppASD, classical Heisenberg Monte Carlo temperature scan with the model's ground state and spin waves (2 spins and 12 couplings per cell, supercells of some thousands of spins): 21 s on 16 vCPUs (AMD EPYC).", "Together these used 19 vCPU-minutes."]}}